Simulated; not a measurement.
{"series": "A free film of β (C2/m) Ga2O3 with (-201) faces, 6 layers of cations thick, in a 2×1 cell, at its crystal's own lattice, with n × (HF taken up) on each face of the cell", "what_changes": "the number n", "about": "These values are gathered from the members' own records, and the series may have further members that aren't given here. A pair of members is compared in the methods that have both. The methods disagree on it if two put it in opposite orders, each by more than any stated margin, and it's otherwise too close to tell if one is within that margin. Signs are counted likewise. A percentage is null where the mean size is within the margin. Agreement between methods doesn't show that they're right.", "quantities": [{"quantity": "the mean surface energy of its two faces, against free HF at 0 K, in J/m²", "methods_and_checks": ["Single points, in VASP unless another code is named, on r²SCAN+rVV10 structures that the learned potential PET-MAD searched, at 0 K with static nuclei. One-shot HSE06 is HSE06's energy and levels on r²SCAN+rVV10's orbitals, without self-consistency. It hasn't been checked against measurements. A search with twice the effort, from another seed, found a lower form, by over 0.02 J/m², in 3 of 34 films with an ending or moved ions that keep their phase. The largest gain was 0.09 J/m², or 8% of their mean surface energy. The records give the forms so found, but a film with no such start may have missed as much."], "members": [{"member": "n = 2", "r²SCAN+rVV10": -0.063, "r²SCAN": -0.214, "PBEsol": -0.169, "LDA": -0.192, "one-shot HSE06": -0.194}, {"member": "n = 4", "r²SCAN+rVV10": -0.913, "r²SCAN": -0.983, "PBEsol": -0.856, "LDA": -1.131, "one-shot HSE06": -0.808}], "agreement": {"margin": 0.02, "all methods": {"on_each_member's_sign": {"agree": 2, "disagree": 0}, "on_each_pair's_order": {"agree": 1, "disagree": 0}}, "r²SCAN against r²SCAN+rVV10": {"on_each_member's_sign": {"agree": 2, "disagree": 0}, "on_each_pair's_order": {"agree": 1, "disagree": 0}, "mean_difference": -0.11, "mean_absolute_difference_as_percent_of_the_mean_size": 22.6, "mean_absolute_difference_in_changes_between_members_as_percent_of_their_mean_size": 9.5}, "PBEsol against r²SCAN+rVV10": {"on_each_member's_sign": {"agree": 2, "disagree": 0}, "on_each_pair's_order": {"agree": 1, "disagree": 0}, "mean_difference": -0.0245, "mean_absolute_difference_as_percent_of_the_mean_size": 16.7, "mean_absolute_difference_in_changes_between_members_as_percent_of_their_mean_size": 19.2}, "LDA against r²SCAN+rVV10": {"on_each_member's_sign": {"agree": 2, "disagree": 0}, "on_each_pair's_order": {"agree": 1, "disagree": 0}, "mean_difference": -0.173, "mean_absolute_difference_as_percent_of_the_mean_size": 35.6, "mean_absolute_difference_in_changes_between_members_as_percent_of_their_mean_size": 10.5}, "one-shot HSE06 against r²SCAN+rVV10": {"on_each_member's_sign": {"agree": 2, "disagree": 0}, "on_each_pair's_order": {"agree": 1, "disagree": 0}, "mean_difference": -0.013, "mean_absolute_difference_as_percent_of_the_mean_size": 24.2, "mean_absolute_difference_in_changes_between_members_as_percent_of_their_mean_size": 27.8}}}, {"quantity": "the film's energy over the compound's usual crystal, against free HF at 0 K, in meV per cation", "methods_and_checks": ["Single points, in VASP unless another code is named, on r²SCAN+rVV10 structures that the learned potential PET-MAD searched, at 0 K with static nuclei. One-shot HSE06 is HSE06's energy and levels on r²SCAN+rVV10's orbitals, without self-consistency. It hasn't been checked against measurements. A search with twice the effort, from another seed, found a lower form, by over 0.02 J/m², in 3 of 34 films with an ending or moved ions that keep their phase. The largest gain was 0.09 J/m², or 8% of their mean surface energy. The records give the forms so found, but a film with no such start may have missed as much."], "members": [{"member": "n = 2", "r²SCAN+rVV10": -14.6, "r²SCAN": -49.9, "PBEsol": -39.5, "LDA": -44.8, "one-shot HSE06": -45.2}, {"member": "n = 4", "r²SCAN+rVV10": -213.0, "r²SCAN": -229.4, "PBEsol": -199.7, "LDA": -263.9, "one-shot HSE06": -188.4}], "agreement": {"margin": 3.0, "all methods": {"on_each_member's_sign": {"agree": 2, "disagree": 0}, "on_each_pair's_order": {"agree": 1, "disagree": 0}}, "r²SCAN against r²SCAN+rVV10": {"on_each_member's_sign": {"agree": 2, "disagree": 0}, "on_each_pair's_order": {"agree": 1, "disagree": 0}, "mean_difference": -25.9, "mean_absolute_difference_as_percent_of_the_mean_size": 22.7, "mean_absolute_difference_in_changes_between_members_as_percent_of_their_mean_size": 9.5}, "PBEsol against r²SCAN+rVV10": {"on_each_member's_sign": {"agree": 2, "disagree": 0}, "on_each_pair's_order": {"agree": 1, "disagree": 0}, "mean_difference": -5.8, "mean_absolute_difference_as_percent_of_the_mean_size": 16.8, "mean_absolute_difference_in_changes_between_members_as_percent_of_their_mean_size": 19.3}, "LDA against r²SCAN+rVV10": {"on_each_member's_sign": {"agree": 2, "disagree": 0}, "on_each_pair's_order": {"agree": 1, "disagree": 0}, "mean_difference": -40.5, "mean_absolute_difference_as_percent_of_the_mean_size": 35.6, "mean_absolute_difference_in_changes_between_members_as_percent_of_their_mean_size": 10.4}, "one-shot HSE06 against r²SCAN+rVV10": {"on_each_member's_sign": {"agree": 2, "disagree": 0}, "on_each_pair's_order": {"agree": 1, "disagree": 0}, "mean_difference": -3.0, "mean_absolute_difference_as_percent_of_the_mean_size": 24.3, "mean_absolute_difference_in_changes_between_members_as_percent_of_their_mean_size": 27.8}}}, {"quantity": "the film's gap, in eV", "methods_and_checks": ["Single points, in VASP unless another code is named, on r²SCAN+rVV10 structures that the learned potential PET-MAD searched, at 0 K with static nuclei. One-shot HSE06 is HSE06's energy and levels on r²SCAN+rVV10's orbitals, without self-consistency. The crystals' ionisation energies in HSE06, one-shot or self-consistent, against 9 from photoemission on oxides and GaN: 7% off on average (our mark is 10%), and 3 are too large in size; the changes between them are 71% off (mark 50%), and 24 of 27 go the right way. This missed our marks. A search with twice the effort, from another seed, found a lower form, by over 0.02 J/m², in 3 of 34 films with an ending or moved ions that keep their phase. The largest gain was 0.09 J/m², or 8% of their mean surface energy. The records give the forms so found, but a film with no such start may have missed as much. With hydrogen on the faces, the levels depend on which of several nearly tied arrangements is lowest. In 33 of our first 94 watered films with several forms, those within 0.1 eV of each other differed by over 0.5 eV in the vacuum's step, and by up to 1.9 eV, or 30% of an ionisation energy. One-shot gaps are wider than self-consistent ones by 10% in TiO2, 32% in CeO2, and within 5% of them in our other compounds that had both."], "members": [{"member": "n = 2", "r²SCAN+rVV10": 3.25, "one-shot HSE06": 4.42}, {"member": "n = 4", "r²SCAN+rVV10": 3.27, "one-shot HSE06": 4.45}], "agreement": {"margin": 0.05, "one-shot HSE06 against r²SCAN+rVV10": {"on_each_member's_sign": {"agree": 2, "disagree": 0}, "on_each_pair's_order": {"agree": 0, "disagree": 0, "too_close_to_tell": 1}, "mean_difference": 1.18, "mean_absolute_difference_as_percent_of_the_mean_size": 36.0, "mean_absolute_difference_in_changes_between_members_as_percent_of_their_mean_size": null}}}, {"quantity": "the crystal's ionisation energy through the film's faces, as their mean, in eV", "methods_and_checks": ["Single points, in VASP unless another code is named, on r²SCAN+rVV10 structures that the learned potential PET-MAD searched, at 0 K with static nuclei. One-shot HSE06 is HSE06's energy and levels on r²SCAN+rVV10's orbitals, without self-consistency. The crystals' ionisation energies in HSE06, one-shot or self-consistent, against 9 from photoemission on oxides and GaN: 7% off on average (our mark is 10%), and 3 are too large in size; the changes between them are 71% off (mark 50%), and 24 of 27 go the right way. This missed our marks. A search with twice the effort, from another seed, found a lower form, by over 0.02 J/m², in 3 of 34 films with an ending or moved ions that keep their phase. The largest gain was 0.09 J/m², or 8% of their mean surface energy. The records give the forms so found, but a film with no such start may have missed as much. With hydrogen on the faces, the levels depend on which of several nearly tied arrangements is lowest. In 33 of our first 94 watered films with several forms, those within 0.1 eV of each other differed by over 0.5 eV in the vacuum's step, and by up to 1.9 eV, or 30% of an ionisation energy. One-shot gaps are wider than self-consistent ones by 10% in TiO2, 32% in CeO2, and within 5% of them in our other compounds that had both."], "members": [{"member": "n = 2", "r²SCAN+rVV10": 7.08, "one-shot HSE06": 7.93}, {"member": "n = 4", "r²SCAN+rVV10": 6.83, "one-shot HSE06": 7.68}], "agreement": {"margin": 0.05, "one-shot HSE06 against r²SCAN+rVV10": {"on_each_member's_sign": {"agree": 2, "disagree": 0}, "on_each_pair's_order": {"agree": 1, "disagree": 0}, "mean_difference": 0.85, "mean_absolute_difference_as_percent_of_the_mean_size": 12.2, "mean_absolute_difference_in_changes_between_members_as_percent_of_their_mean_size": 0.0}}}, {"quantity": "the energy of the change from the bare film, against free HF at 0 K, in eV for each (HF taken up)", "methods_and_checks": ["Single points, in VASP unless another code is named, on r²SCAN+rVV10 structures that the learned potential PET-MAD searched, at 0 K with static nuclei. One-shot HSE06 is HSE06's energy and levels on r²SCAN+rVV10's orbitals, without self-consistency. It hasn't been checked against measurements. A search with twice the effort, from another seed, found a lower form, by over 0.02 J/m², in 3 of 34 films with an ending or moved ions that keep their phase. The largest gain was 0.09 J/m², or 8% of their mean surface energy. The records give the forms so found, but a film with no such start may have missed as much."], "members": [{"member": "n = 2", "r²SCAN+rVV10": -1.894, "r²SCAN": -1.811, "PBEsol": -1.517, "LDA": -1.773, "one-shot HSE06": -1.595}, {"member": "n = 4", "r²SCAN+rVV10": -1.543, "r²SCAN": -1.444, "PBEsol": -1.239, "LDA": -1.544, "one-shot HSE06": -1.227}], "agreement": {"margin": 0.03, "all methods": {"on_each_member's_sign": {"agree": 2, "disagree": 0}, "on_each_pair's_order": {"agree": 1, "disagree": 0}}, "r²SCAN against r²SCAN+rVV10": {"on_each_member's_sign": {"agree": 2, "disagree": 0}, "on_each_pair's_order": {"agree": 1, "disagree": 0}, "mean_difference": 0.091, "mean_absolute_difference_as_percent_of_the_mean_size": 5.3, "mean_absolute_difference_in_changes_between_members_as_percent_of_their_mean_size": 4.6}, "PBEsol against r²SCAN+rVV10": {"on_each_member's_sign": {"agree": 2, "disagree": 0}, "on_each_pair's_order": {"agree": 1, "disagree": 0}, "mean_difference": 0.34, "mean_absolute_difference_as_percent_of_the_mean_size": 19.8, "mean_absolute_difference_in_changes_between_members_as_percent_of_their_mean_size": 20.8}, "LDA against r²SCAN+rVV10": {"on_each_member's_sign": {"agree": 2, "disagree": 0}, "on_each_pair's_order": {"agree": 1, "disagree": 0}, "mean_difference": 0.06, "mean_absolute_difference_as_percent_of_the_mean_size": 3.5, "mean_absolute_difference_in_changes_between_members_as_percent_of_their_mean_size": 34.8}, "one-shot HSE06 against r²SCAN+rVV10": {"on_each_member's_sign": {"agree": 2, "disagree": 0}, "on_each_pair's_order": {"agree": 1, "disagree": 0}, "mean_difference": 0.307, "mean_absolute_difference_as_percent_of_the_mean_size": 17.9, "mean_absolute_difference_in_changes_between_members_as_percent_of_their_mean_size": 4.8}}}, {"quantity": "the mean surface stress, in N/m", "methods_and_checks": ["Single points, in VASP unless another code is named, on r²SCAN+rVV10 structures that the learned potential PET-MAD searched, at 0 K with static nuclei. One-shot HSE06 is HSE06's energy and levels on r²SCAN+rVV10's orbitals, without self-consistency. It hasn't been checked against measurements. A search with twice the effort, from another seed, found a lower form, by over 0.02 J/m², in 3 of 34 films with an ending or moved ions that keep their phase. The largest gain was 0.09 J/m², or 8% of their mean surface energy. The records give the forms so found, but a film with no such start may have missed as much."], "members": [{"member": "n = 2", "r²SCAN+rVV10": 2.05}, {"member": "n = 4", "r²SCAN+rVV10": 1.32}]}]}